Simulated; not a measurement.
{"formula": "Ni3Pt4Zn2", "space_group": "C2/m", "property": "relaxed structure and formation energy", "method": {"name": "r²SCAN", "program": "our DFT code", "known_error": "On magnetic metals in our tests, it missed measured formation enthalpies by 0.08 eV per atom and volumes by 2% on average. Its competing phases and elements may have used any of our builds. Put on one zero, their energies agreed within 0.13 meV per atom in nine of ten, but about one magnetic run in fifty ended in another state."}, "notes": ["A learned potential took the relaxation's first steps, and DFT finished it. No distortion of lower symmetry was looked for, except any that an order of spins or orbitals brings, so the crystal may be unstable against one.", "The values with spin–orbit coupling rest on a further run, with no atom moved and the spins started along c. All the others leave it out. In our tests on six compounds, our DFT code and VASP differed by 0.01 eV per atom on average in the coupling's effect on the formation energy.", "The hull is built from a list of measured and predicted phases of these elements, in the same method. Most of those were relaxed by a learned potential and then loosely by DFT, which in a few left the potential's cell as it was.", "In our tests the cohesive energies of 22 transition metals missed by 0.4 eV per atom on average, and a compound carries its elements' errors in proportion.", "The states at the Fermi level are averaged over about 0.1 eV.", "A label such as Ni1 counts that element's sites, in the structure's order.", "The formation energy is relative to ferromagnetic fcc Ni, fcc Pt and hcp Zn.", "Our list of phases has no other structure of this formula, so none was compared.", "r²SCAN can give a metal moments that are too large, or that the real one lacks, and can choose the wrong order."], "structure": {"cell": {"a": 8.184, "b": 3.832, "c": 7.953, "beta": 105.45}, "sites": [["Ni", "2a", 0, 0, 0], ["Ni", "4i", 0.339, 0, 0.4512], ["Pt", "4i", 0.0107, 0, 0.3355], ["Pt", "4i", 0.3379, 0, 0.1117], ["Zn", "4i", 0.3254, 0, 0.7718]], "relaxed_in": "r²SCAN", "before_relaxation": {"source": "a calculated one from the Alexandria database", "space_group": "C2/m", "cell": {"a": 8.272, "b": 3.876, "c": 8.009, "beta": 105.72}, "sites": [["Ni", "2a", 0, 0, 0], ["Ni", "4i", 0.3387, 0, 0.4511], ["Pt", "4i", 0.0101, 0, 0.3358], ["Pt", "4i", 0.3363, 0, 0.1115], ["Zn", "4i", 0.3264, 0, 0.7718]]}}, "values": {"formation_energy_eV_per_atom": -0.298, "energy_above_hull_meV_per_atom": 46, "cohesive_energy_eV_per_atom": 4.7, "band_gap_eV": 0.0, "states_at_fermi_level_per_eV_per_atom": 0.55, "unenhanced_sommerfeld_coefficient_mJ_per_K2_per_mol_of_atoms": 1.29, "density_g_per_cm3": 15.02, "volume_Å3_per_atom": 13.35, "magnetic_order": "ferromagnetic", "kind_of_order_is_decided_in_this_method": true, "net_moment_μB_per_formula_unit": 2.73, "formation_energy_with_spin_orbit_eV_per_atom": -0.283, "band_gap_with_spin_orbit_eV": 0.0, "states_at_fermi_level_with_spin_orbit_per_eV_per_atom": 0.6, "dimensions_of_bonding": 3, "is_polar": false, "nearest_neighbours_Å": {"Ni–Ni": 2.54, "Ni–Zn": 2.58, "Ni–Pt": 2.6}, "neighbours": {"Ni1": "8 Pt (4 at 2.62, 2 at 2.65 and 2 at 2.67 Å) and 4 Zn at 2.76 Å [cuboctahedron]", "Ni2": "3 Ni (1 at 2.54 and 2 at 2.64 Å), 3 Zn (1 at 2.58 and 2 at 2.71 Å) and 6 Pt at 2.60 to 2.70 Å [cuboctahedron]", "Pt1": "6 Ni at 2.60 to 2.68 Å, 3 Zn (2 at 2.61 and 1 at 2.65 Å) and 3 Pt (1 at 2.67 and 2 at 2.74 Å) [cuboctahedron]", "Pt2": "4 Ni (2 at 2.62, 1 at 2.67 and 1 at 2.70 Å), 4 Zn (2 at 2.64, 1 at 2.66 and 1 at 2.68 Å) and 4 Pt (2 at 2.74 and 2 at 2.75 Å) [cuboctahedron]", "Zn": "5 Ni (1 at 2.58, 2 at 2.71 and 2 at 2.76 Å) and 7 Pt at 2.61 to 2.68 Å [cuboctahedron]"}, "shortest_distances_of_other_pairs_Å": {"Zn–Zn": 3.83}, "lowest_mixture_of_other_formulas": [{"formula": "PtZn", "space_group": "P4/mmm", "share_of_atoms": 0.444, "formation_energy_eV_per_atom": -0.632, "structure_is_from": "the Materials Project"}, {"formula": "NiPt", "space_group": "P4/mmm", "share_of_atoms": 0.333, "formation_energy_eV_per_atom": -0.132, "structure_is_from": "the Materials Project"}, {"formula": "Ni3Pt", "space_group": "Pm-3m", "share_of_atoms": 0.222, "formation_energy_eV_per_atom": -0.09, "structure_is_from": "the Materials Project"}], "energy_above_that_mixture_meV_per_atom": 46}, "run_times": {"relaxation_and_ground_state": ["The learned potential PET-OMat, first guess at the structure, which DFT may not use (9 atoms): 8 s on 4 vCPUs (AMD EPYC).", "Our DFT code, r²SCAN single point, 2 runs (9 atoms): 13 s (72 k-points, spin-polarised) and 15 s (288 k-points, light settings) on 4 vCPUs (AMD EPYC).", "Our DFT code, r²SCAN single point, 18 runs (spin-polarised): from 8 s (9 atoms, 288 k-points, light settings) to 90 s (36 atoms, 128 k-points, light settings) on 16 vCPUs, summing to 8.3 min.", "Our DFT code, r²SCAN relaxation, 3 runs (spin-polarised): from 21 s (9 atoms, 300 k-points, 5 steps) to 72 s (18 atoms, 192 k-points, 5 steps) on 16 vCPUs (AMD EPYC), summing to 2.1 min.", "Our DFT code, r²SCAN single point, 2 runs (18 atoms, spin-polarised, light settings): 42 s (150 k-points) and 1.9 min (144 k-points) on 16 vCPUs (AMD EPYC).", "Our DFT code, r²SCAN single point with band energies (9 atoms, 768 k-points, bands at 546 k-points, spin-polarised): 51 s on 16 vCPUs (AMD EPYC).", "Our DFT code, r²SCAN single point with density of states (9 atoms, 192 k-points, 1,536-point k-mesh for the density of states, spin-polarised): 21 s on 16 vCPUs (AMD EPYC).", "Our DFT code, r²SCAN+SOC single point with density of states (9 atoms, 192 k-points, 1,536-point k-mesh for the density of states): 70 s on 16 vCPUs (AMD EPYC).", "Together these used 4.2 vCPU-hours."]}}